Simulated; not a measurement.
{"formula": "BiSbOS2", "space_group": "P4/nmm", "property": "relaxed structure and formation energy", "method": {"name": "r²SCAN+rVV10", "program": "dft", "known_error": "On layered crystals in our tests, it missed measured formation enthalpies by 0.08 eV per atom and volumes by 1.9% on average. Its competing phases and elements may have used any of our builds. Put on one zero, their energies agreed within 0.13 meV per atom in nine of ten, but about one magnetic run in fifty ended in another state."}, "notes": ["The values with spin–orbit coupling rest on a further run, with no atom moved. All the others leave it out. In our tests on four compounds of Pb, formation energies lay 0.12 eV per atom below measured enthalpies on average without the coupling, and 0.03 below with it.", "The hull is built from a list of measured and predicted phases of these elements, in the same method. Most of those were relaxed by a learned potential and then loosely by DFT, which in a few left the potential's cell as it was.", "Without spin–orbit coupling, which lowers free atoms of Tl, Pb, Bi and Po, the cohesive energy is too high.", "A label such as S1 counts that element's sites, in the structure's order.", "Our list of phases has no other structure of this formula, so none was compared.", "Its two gaps alone don't show whether spin–orbit coupling has inverted the bands.", "Without spin–orbit coupling, the gap in r²SCAN+rVV10 of a compound of Pb, Bi or Po can be far wider than the real one, as it is in PbTe and Bi₂Te₃.", "With spin–orbit coupling a gap in r²SCAN+rVV10 is usually too narrow, unless the bands are inverted, so it needn't be nearer the real one than the gap without."], "caution": "Some of these results are doubtful; see the notes after them.", "values": {"formation_energy_eV_per_atom": -0.735, "energy_above_hull_meV_per_atom": 29, "cohesive_energy_eV_per_atom": 3.6, "band_gap_eV": 0.31, "gap_is_direct": true, "least_direct_gap_eV": 0.31, "density_g_per_cm3": 6.57, "volume_Å3_per_atom": 20.77, "magnetic_order": "none", "formation_energy_with_spin_orbit_eV_per_atom": -0.64, "band_gap_with_spin_orbit_eV": 0.18, "least_direct_gap_with_spin_orbit_eV": 0.18, "dimensions_of_bonding": 2, "is_polar": false, "nearest_neighbours_Å": {"Bi–O": 2.32, "Sb–S": 2.4}, "neighbours": {"Bi": "4 O at 2.32 Å and 4 S at 3.07 Å", "Sb": "5 S (1 at 2.40 and 4 at 2.76 Å) [SbS₅ square pyramid]", "O": "4 Bi at 2.32 Å", "S1": "4 Sb at 2.76 Å", "S2": "1 Sb at 2.40 Å and 4 Bi at 3.07 Å"}, "shortest_distances_of_other_pairs_Å": {"Bi–Bi": 3.75, "Sb–Sb": 3.89}, "lowest_mixture_of_other_formulas": [{"formula": "Bi2S3", "space_group": "Pnma", "share_of_atoms": 0.5, "formation_energy_eV_per_atom": -0.454, "structure_is_from": "the Materials Project"}, {"formula": "Sb2O3", "space_group": "Pccn", "share_of_atoms": 0.25, "formation_energy_eV_per_atom": -1.449, "structure_is_from": "the Materials Project"}, {"formula": "Sb2OS2", "space_group": "P-1", "share_of_atoms": 0.25, "formation_energy_eV_per_atom": -0.7, "structure_is_from": "the Materials Project"}], "energy_above_that_mixture_meV_per_atom": 29}, "structure": {"origin_choice": 2, "cell": {"a": 3.894, "c": 13.697}, "sites": [["Bi", "2c", 0.25, 0.25, 0.0927], ["Sb", "2c", 0.25, 0.25, 0.6332], ["O", "2a", 0.75, 0.25, 0], ["S", "2c", 0.25, 0.25, 0.3842], ["S", "2c", 0.25, 0.25, 0.8083]], "relaxed_in": "r²SCAN+rVV10", "before_relaxation": {"source": "a calculated one from the Alexandria database", "space_group": "P4/nmm", "origin_choice": 2, "cell": {"a": 3.926, "c": 13.982}, "sites": [["Bi", "2c", 0.25, 0.25, 0.0923], ["Sb", "2c", 0.25, 0.25, 0.6342], ["O", "2a", 0.75, 0.25, 0], ["S", "2c", 0.25, 0.25, 0.3865], ["S", "2c", 0.25, 0.25, 0.8079]]}}, "notes_on_the_results": {"notes": ["A learned potential took the relaxation's first steps, and DFT finished it. Its relaxation looked for no distortion of lower symmetry, except any that an order of spins or orbitals brings. A separate calculation of its harmonic phonons, in the same method, gave an imaginary mode. That may mean that the crystal would distort at 0 K. These values are for the structure as given.", "With a gap as narrow as this crystal's, r²SCAN+rVV10 can put the wrong valley lowest, as it does in Ge.", "Through its 4 O and 4 S, Bi shares faces with 4 Bi, edges with 4 Bi, and corners with 4 Bi and 4 Sb. Through its 5 S, Sb shares edges with 4 Sb, and corners with 4 Bi and 4 Sb (Sb–S–Sb 170°).", "The strongest bonds, judged by their lengths, form layers, and the shortest contact between those is Sb–S at 3.41 Å.", "The formation energy is relative to rhombohedral Bi, rhombohedral Sb, O₂ molecules and orthorhombic S₈.", "The Sb₂O₃ in the mixture lies 4 meV per atom below its usual form, which is in space group Fd-3m (COD 9007609).", "No moments survive from a start with parallel spins.", "The band gap is direct, at a point near k = (0.48, 0, 0.25). Here k is in the reciprocal axes of the conventional cell."]}, "run_times": {"relaxation_and_ground_state": ["The learned potential PET-MAD, first guess at the structure, which DFT may not use (10 atoms): 9 s on 4 vCPUs (Intel Xeon).", "r²SCAN+rVV10 single point, 2 runs (10 atoms): 9 s (64 k-points) and 10 s (50 k-points, spin-polarised) on 4 vCPUs (AMD EPYC).", "r²SCAN+rVV10 relaxation (10 atoms, 50 k-points, 8 steps): 18 s on 4 vCPUs (AMD EPYC).", "r²SCAN+rVV10 relaxation (10 atoms, 196 k-points, 5 steps): 9 s on 16 vCPUs (AMD EPYC).", "r²SCAN+rVV10 single point with band energies (10 atoms, 128 k-points, bands at 87 k-points): 9 s on 16 vCPUs (AMD EPYC).", "r²SCAN+rVV10 single point with band energies, 5 runs (10 atoms, 128 k-points): from 8 s (bands at 4 k-points) to 12 s (bands at 32 k-points) on 4 vCPUs (AMD EPYC), summing to 49 s.", "r²SCAN+rVV10+SOC single point with band energies, 2 runs (10 atoms, 64 k-points): 10 s (bands at 14 k-points) and 10 s (with a search for the band edges over many further k-points) on 16 vCPUs (AMD EPYC).", "Together these used 16 vCPU-minutes."]}}